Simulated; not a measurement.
{"formula": "ZrTi3C2Sb2", "space_group": "P3m1", "property": "Bader charges", "method": {"name": "r²SCAN, with Bader's analysis of the density", "program": "our DFT code", "known_error": "In our tests on over 100 crystals, our DFT code's and VASP's mean charges of an element differed by 0.01 e in the median, and by about 0.3 e at most, in perchlorates, where our DFT code's match a calculation with all the electrons."}, "notes": ["A Bader charge is not an oxidation state: in a salt it's usually smaller, and in an alloy it also counts how the atoms share the space.", "Our own script averages the atoms' charges, and gives any maximum of the density on a bond between two like atoms of a non-metal or metalloid to those atoms.", "Electrons between the atoms, as in an electride, count as an atom's unless the density has a maximum there.", "The values leave out spin–orbit coupling."], "structure": {"cell": {"a": 3.295, "c": 13.347}, "sites": [["Zr", "1a", 0, 0, 0], ["Ti", "1a", 0, 0, 0.3394], ["Ti", "1b", "1/3", "2/3", 0.4999], ["Ti", "1b", "1/3", "2/3", 0.8247], ["C", "1c", "2/3", "1/3", 0.4197], ["C", "1c", "2/3", "1/3", 0.9034], ["Sb", "1a", 0, 0, 0.6623], ["Sb", "1b", "1/3", "2/3", 0.1774]], "relaxed_in": "r²SCAN", "starting_structure": "a calculated one from the Open Quantum Materials Database"}, "values": {"mean_charges_e": {"Zr": 1.57, "Ti": 1.52, "C": -2.11, "Sb": -0.95}, "mean_basin_volumes_Å3": {"Zr": 13.6, "Ti": 9.8, "C": 14.5, "Sb": 26.7}}, "ground_state": {"method": "r²SCAN", "program": "our DFT code", "energy_above_hull_meV_per_atom": 59, "magnetic_order": "none"}, "run_times": {"this_property": ["Our DFT code, r²SCAN single point with Bader charges (8 atoms, 900 k-points): 37 s on 4 vCPUs (AMD EPYC)."]}}